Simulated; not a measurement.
{"step": "CH3C(CH)N* → CH3C(C)N* + H*", "face": "NiAl(110)", "about": "Part of a network of reactions for the thermal atomic layer deposition of NiAl on itself. The slab was cut from the crystal at rev-vdW-DF2's lattice (a = 2.881 Å), and is 6.2 Å thick, with its lowest 50% of atoms held and Al and Ni outermost. In rev-vdW-DF2 it had the lowest surface energy of 8 endings of 5 low-index faces that aren't polar, each in its smallest cell, at chemical potentials midway between those of the film's equilibria with its two neighbouring solids. In rev-vdW-DF2's tests of this slab with Cl, CO and an adatom, a finer k-mesh than the energies' moved an energy of adsorption by up to 0.02 eV (1.2%), a wider cell (where the site was the same) by 0.01 eV (1.1%), and more held layers by 0.04 eV (2.9%), where the percentages are of those energies' mean size.", "method": "Plane-wave PAW DFT in our DFT code. rev-vdW-DF2 made the structures and vibrations, from starts that learned potentials proposed, and r²SCAN+rVV10, optB88-vdW and RPBE are single points on those structures. optB88-vdW is close kin to rev-vdW-DF2, so their agreement shows little, and RPBE has no dispersion, so it binds large fragments too weakly. A star marks what is adsorbed. Each fragment is alone in its cell on a clean face, where a film that grows is crowded and rough. Energies are electronic, with no zero-point energy unless they say so. The slab is Al32Ni32, with its lowest 32 atoms held, in a cell of 0.94 nm² by 22.5 Å, with a dipole correction. Its k-mesh is 2×2 shifted for structures and 3×3 for energies, which are extrapolated from a Gaussian smearing of 0.2 eV. Each energy had a search for lower electronic states. rev-vdW-DF2's also tested for a magnet, and the other methods have spin only where it found one. Wavenumbers are with the slab held still, so by the reduced mass the stretch of a bond to one of its atoms is too low, by up to about half where that atom is much the lighter. Reactants and products are each at their lowest found, and apart, from runs that aren't among those timed here. Atoms count as bonded within 1.22 times the sum of their covalent radii plus 0.1 Å, and hollows of different stacking aren't told apart.", "search": "The learned potential PET-MAD began 18 scans and 40 guesses with the bonds half made, and refined the lowest, which it also tried at 24 other places. Another learned potential climbed from 32 copies of the lowest tops. DFT tried 1 of the lowest paths, and a lower one may exist. Moves between sites and conformers are taken to be faster than the step. One calculator jumped between all these structures, which is the likely cause of any warning on its trajectory's energy.", "known_errors": ["Against 15 barriers of small molecules on Ru, Rh, Ir and NiAl, derived from measurements (three are those of functionals that match molecular beams, one of them RPBE), the mean absolute error was 0.41 eV (46% of the mean size) in rev-vdW-DF2, 0.50 (55%) in r²SCAN+rVV10, 0.35 (39%) in optB88-vdW and 0.16 (18%) in RPBE. On average rev-vdW-DF2 put the 7 from the gas 0.56 eV (77%) too low, the 5 splittings on the surface 0.29 eV (31%) too low and the 3 recombinations 0.28 eV (22%) too high. In rev-vdW-DF2, 29 differences between them of over 0.2 eV (0.87 on average) were 58% off, and 86% had the right sign. So rev-vdW-DF2 missed our pass mark (0.2 eV and 25%, with differences under 50% off and 85% right in sign). RPBE met it. Trends between faces are barely tested. No measured case had a halogen, a precursor or a large ligand, or was on Mo or a silicide.", "A random 162 steps were searched again on PET-MAD alone, about three times as hard and from another seed. In rev-vdW-DF2 its top was over 0.1 eV lower (about 14% of a typical barrier) in 24, and that much higher in 11. Only 10 of the lower ones were converged saddles that lead to the products, and those were at most 0.5 eV lower.", "As a test of the program alone, VASP made r²SCAN+rVV10 single points on the same structures for 1099 steps of smaller fragments without spin. Its barriers differed from our DFT code's by a mean 0.004 eV (0.6% of their mean size), and by at most 0.03."], "outcome": "The top is a saddle that was converged on DFT's forces, with a negative curvature along its mode. DFT relaxations from its two sides gave the structures before and after it. Those could stop at 0.05 eV/Å, so either may be a shelf and no true minimum.", "top_above_the_reactants_eV": {"rev-vdW-DF2": 1.0, "r²SCAN+rVV10": 1.0, "optB88-vdW": 1.05, "RPBE": 1.1, "range": "0.10 eV, 10% of their mean size (0.05 eV without RPBE)"}, "reaction_energy_eV": {"rev-vdW-DF2": 0.48, "r²SCAN+rVV10": 0.42, "optB88-vdW": 0.52, "RPBE": 0.57, "range": "0.15 eV, 30% of their mean size (0.10 eV without RPBE)", "signs": "agree"}, "rates": {"about": "By transition-state theory, at kT/h over the highest in free energy of the top and the two sides, with no tunnelling, diffusion or count of equivalent paths. Where two fragments meet, a constant is per site, and is to be multiplied by both coverages. The adsorbate's atoms vibrate harmonically on a rigid slab, with imaginary modes and those under 50 cm⁻¹ raised to that, which understates the entropy of what is loosely bound.", "°C": [200, 300, 400], "forward": {"rev-vdW-DF2_zero_point_change_to_the_top_eV": -0.14, "rev-vdW-DF2_prefactor_over_the_top_at_300_°C_per_s": "7.2e+12", "log10_rate_constant_per_s": {"rev-vdW-DF2": [3.7, 5.3, 6.5], "r²SCAN+rVV10": [3.6, 5.3, 6.5], "optB88-vdW": [3.2, 4.9, 6.1], "RPBE": [2.6, 4.4, 5.7], "range": [1.1, 0.9, 0.8], "range_without_RPBE": [0.5, 0.4, 0.4]}}, "backward": {"rev-vdW-DF2_zero_point_change_to_the_top_eV": -0.01, "rev-vdW-DF2_prefactor_over_the_top_at_300_°C_per_s": "7.6e+12", "log10_rate_constant_per_s": {"rev-vdW-DF2": [7.4, 8.4, 9.1], "r²SCAN+rVV10": [6.7, 7.9, 8.6], "optB88-vdW": [7.3, 8.3, 9.0], "RPBE": [7.2, 8.2, 9.0], "range": [0.7, 0.5, 0.5], "range_without_RPBE": [0.7, 0.5, 0.5]}}}, "in_rev-vdW-DF2": {"apart": {"CH3C(CH)N*": "C to 1 Al and 2 Ni; C to 1 Ni; N to 2 Al and 1 Ni", "CH3C(C)N*": "C to 1 Al and 2 Ni; C to 1 Ni; N to 2 Al and 1 Ni", "H*": "H to 1 Al and 2 Ni"}, "along_the_path": {"before": {"eV_against_the_top_on_the_structures_mesh": -0.38, "parting_C1–H2_Å": 1.16, "bonded": "C to 1 Al and 2 Ni; H to 1 Ni; C to 1 Ni; N to 2 Al and 1 Ni"}, "top": {"eV_against_the_top_on_the_structures_mesh": 0.0, "parting_C1–H2_Å": 1.69, "bonded": "C to 1 Al and 2 Ni; H to 1 Ni; C to 1 Ni; N to 2 Al and 1 Ni"}, "after": {"eV_against_the_top_on_the_structures_mesh": -0.47, "parting_C1–H2_Å": 3.06, "bonded": "C to 1 Al and 2 Ni; H to 1 Al and 2 Ni; C to 1 Ni; N to 2 Al and 1 Ni"}}, "at_the_top": {"bonds_to_the_slab_Å": {"C1–Al(s)": [1.96], "C1–Ni(s)": [1.97, 2.09], "H2–Ni(s)": [1.5], "C3–Ni(s)": [2.01], "N8–Al(s)": [1.93, 1.97], "N8–Ni(s)": [2.03]}, "own_bonds_Å": {"C1–C3": 1.43, "C3–C4": 1.5, "C4–H5": 1.1, "C4–H6": 1.1, "C4–H7": 1.1, "C3–N8": 1.39}, "bader_charge_e": -2.19, "bader_charges_e": {"C1": -0.9, "H2": -0.11, "C3": 0.33, "C4": 0.03, "H5": 0.03, "H6": 0.02, "H7": 0.02, "N8": -1.61}, "work_function_eV": {"clean": 4.89, "with_it": 4.39}, "d_band_centre_of_the_bonded_atoms_when_clean_eV": -1.53, "largest_move_of_a_slab_atom_Å": 0.27, "wavenumbers_cm-1": "729i 141 168 195 302 347 380 413 473 524 568 646 894 974 1002 1187 1299 1347 1418 1423 1859 2929 2988 3026", "structure_Å": "C1 0.00 0.00 1.15; H2 1.66 0.31 1.32; C3 -0.03 -1.29 1.77; C4 -0.90 -1.66 2.93; H5 -0.31 -1.60 3.85; H6 -1.27 -2.69 2.83; H7 -1.75 -0.97 3.02; N8 0.83 -2.23 1.21; Al(s) -1.36 0.99 0.15; Ni(s) 1.32 0.84 -0.04; Ni(s) -0.48 -1.54 -0.18; Al(s) 0.50 -3.87 0.17; Al(s) 2.23 -1.59 0.03"}}, "run_times": ["a search for a fragment's poses with the learned potential PET-MAD (72 atoms): 460 s on 16 vCPUs (AMD EPYC).", "a search for a step's saddles with the learned potential PET-MAD (72 atoms): 1,066 s on 16 vCPUs (AMD EPYC).", "rev-vdW-DF2 search for a saddle and its ends in our DFT code, with the learned potential PET-MAD choosing the steps (72 atoms): 398 s on 16 vCPUs (AMD EPYC).", "rev-vdW-DF2 relaxation of a slab in our DFT code (64 atoms): 23 s on 16 vCPUs (AMD EPYC).", "rev-vdW-DF2 single point on a slab in our DFT code, with a search for lower electronic states, 3 runs (64 to 72 atoms): 11 to 310 s each on 16 vCPUs (AMD EPYC).", "r²SCAN+rVV10 single point on a slab in our DFT code, with a search for lower electronic states, 2 runs (64 to 72 atoms): 71 to 147 s each on 16 vCPUs (AMD EPYC).", "optB88-vdW single point on a slab in our DFT code, with a search for lower electronic states, 2 runs (64 to 72 atoms): 18 to 50 s each on 16 vCPUs (AMD EPYC).", "RPBE single point on a slab in our DFT code, with a search for lower electronic states, 2 runs (64 to 72 atoms): 17 to 41 s each on 16 vCPUs (AMD EPYC).", "searches for saddles and their ends with a learned potential, and not DFT (72 atoms): 27 s on one shared H100.", "rev-vdW-DF2 force constants of an adsorbate by finite differences in our DFT code, 2 runs (72 atoms): 320 to 363 s each on 16 vCPUs (AMD EPYC)."]}